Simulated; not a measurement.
{"material": "amorphous SiO₂/largely crystalline HfO₂ with an oxide layer of 75% Tm and 25% In", "family": "dipole layers between amorphous silica and largely crystalline hafnia", "design": {"dopant": "Tm", "codopant": "In", "share": 25}, "added_cations_1e14_per_cm2": {"In": 1.81, "Tm": 5.44}, "method": "Learned potentials made this structure. NEP89 quenched the two films, and PET-MAD relaxed them, and then, with every mass set to 25 u, melted the middle of the stack at 5000 K, held it at 3200 K for 4.5 ps, cooled it to 1400 K in 9 ps and then to 100 K, and relaxed it. r²SCAN in our DFT code at 500 eV (PAW, Γ point, dipole correction) then relaxed it for up to 12 steps, towards 0.12 eV/Å. Atoms tagged 0 stayed where the potentials put them, and those tagged 2 moved as one body. The undoped stacks' and crystalline oxides' values were calculated beforehand in our DFT code, with the same PAW files. A threshold shift is the vacuum step of a blank, which is the same stack with a layer of HfO₂, less this stack's. The learned potential is poor for open 4f shells, so it melted Lu in place of Tm, and only the DFT relaxation tells the two apart. There Tm is trivalent, with its 4f electrons held in the core, so their levels are left out of the gap.", "check_against_measurements": "This method missed its check: for six elements, differences between mean shifts were 0.32 V off, where 0.25 was allowed and predicting no change gives 0.44. That supports a large change's direction, and not its size. The other quantities are unchecked. No measured shift was compared for In. No measured shift was compared for Tm.", "limits": "There is no silicon channel, gate metal or fixed charge, and the layer was put at the interface by hand. The potentials have no explicit long-range electrostatics. PET-MAD's energies favour large dipoles more than r²SCAN's do, so it probably exaggerates differences between layers. The slab's free faces can set its gap. The melt's height is fixed by an assumed volume for each oxide, which the added thickness mostly repeats.", "note": "This is one small glass. Its step scatters from glass to glass by 0.6 to 1.2 V, depending on the layer, so only the mean of many is a prediction. A state's shares are as our DFT code divides it among the atoms, and another division would give other shares.", "caution": "Some of these results are doubtful; see the notes after them.", "zero_of_the_shifts": "The blank only adds HfO₂ to HfO₂, which should shift nothing, yet its vacuum step lies 0.26 ± 0.05 V from that of the stack with no layer, for an unknown cause. So the zero of these shifts is unsure by about that much, and those from the blank were mostly more negative than the measured ones. This layer's mean shift is negative from the blank and positive from the stack with no layer, so the calculation doesn't show which way it moves a threshold.", "threshold_shift_of_all_cells_V": {"mean": -0.171, "standard_error": 0.075, "cells": 128, "mean_from_the_stack_with_no_layer": 0.094}, "r2SCAN": {"vacuum_step_hafnia_less_silica_eV": -1.317, "slab_gap_eV": 2.765, "highest_filled_state_shares": {"O": 0.95, "Si": 0.0, "Hf": 0.05, "In": 0.0, "Tm": 0.0}, "lowest_empty_state_shares": {"O": 0.51, "Si": 0.02, "Hf": 0.04, "In": 0.39, "Tm": 0.04}, "threshold_shift_V": -0.344, "largest_force_left_eV_per_angstrom": 0.072, "dopants": {"In": {"effective_coordination_number": 4.13, "oxygen_bond_angstrom": 2.137, "share_of_its_oxygens_on_Si": 0.5, "share_of_its_oxygens_on_Hf": 0.5}, "Tm": {"effective_coordination_number": 5.25, "oxygen_bond_angstrom": 2.189, "share_of_its_oxygens_on_Si": 0.59, "share_of_its_oxygens_on_Hf": 0.48}}, "Si_O_Si_bridges": 41, "oxygens_on_one_Si": 14, "O_O_bonds": 0}, "structure_from_the_learned_potentials": {"cell_angstrom": [10.5, 10.5, 29.0], "elements": "O O O O O O Si O O O O Si O Si O O O O O O Si Si O O O Si O O Si Si O O Si O O O Si Si O O O Si O Si O Si O O O O O Si Si Si O O Si Si O Si O Si O Si O O O Si O O O Si O Hf Hf O O Hf O Hf Hf O O Hf O O Hf O O O O O Hf Hf Hf O O O O O O Hf O Hf O O O Hf O Hf O Hf Hf Hf O O Hf O O O O O O Hf O O O O O O O O Hf O O O Hf Hf O O Hf Hf O O In Tm Tm Tm O O Tm O O O O O O In O Tm O O O Tm", "tags": "01110010100100101010101110010100001011001011010001100111001001001101110112221122112222222111111122212222122211122111112121111222112112212122211111111111111111111111", "positions_angstrom": [[5.513, 0.102, 5.517], [9.838, 0.765, 9.938], [10.255, 6.612, 12.103], [6.086, 7.133, 10.545], [1.048, 9.253, 6.281], [4.401, 6.578, 8.405], [4.335, 3.353, 9.651], [0.268, 1.223, 5.476], [10.015, 3.538, 15.392], [9.171, 1.807, 7.462], [7.974, 6.078, 5.348], [10.147, 9.991, 14.023], [6.774, 4.021, 6.326], [9.333, 6.546, 8.09], [8.106, 0.76, 11.965], [2.059, 8.61, 8.594], [9.409, 8.988, 10.966], [5.366, 3.629, 8.408], [9.271, 6.661, 9.711], [2.837, 3.448, 8.968], [5.127, 7.697, 9.357], [8.251, 4.642, 6.126], [4.57, 4.362, 10.865], [7.965, 7.208, 12.214], [3.113, 3.542, 13.745], [6.03, 10.327, 8.531], [4.247, 4.987, 6.363], [6.396, 0.193, 9.996], [10.263, 1.562, 8.615], [2.504, 8.804, 10.127], [8.074, 7.434, 7.535], [4.642, 2.486, 6.109], [9.298, 1.867, 5.842], [9.106, 3.44, 5.404], [5.86, 4.043, 15.162], [2.879, 0.58, 6.016], [6.016, 2.457, 14.727], [1.307, 6.236, 11.676], [4.71, 0.629, 7.99], [7.489, 8.835, 5.421], [10.492, 0.21, 12.602], [4.408, 0.924, 6.4], [1.828, 7.642, 11.057], [2.887, 1.25, 11.202], [7.22, 0.104, 7.478], [3.281, 1.944, 14.133], [5.75, 8.758, 8.294], [9.016, 5.047, 7.516], [2.831, 7.26, 6.46], [1.776, 2.435, 11.154], [2.309, 10.334, 10.66], [1.318, 0.357, 6.396], [1.547, 7.996, 7.187], [1.528, 3.53, 9.941], [5.937, 2.59, 13.085], [1.326, 5.005, 10.618], [7.268, 7.373, 6.102], [4.265, 6.544, 6.783], [5.954, 9.025, 12.546], [5.257, 3.793, 6.795], [1.049, 0.831, 7.933], [6.314, 7.531, 12.15], [5.643, 7.14, 6.141], [7.098, 10.354, 5.866], [3.402, 1.037, 12.753], [4.07, 8.542, 10.243], [0.276, 7.023, 7.47], [9.398, 0.105, 11.354], [4.597, 1.64, 15.033], [0.234, 3.058, 9.124], [8.124, 0.929, 5.204], [9.175, 7.421, 11.132], [2.192, 4.684, 20.024], [0.462, 1.759, 23.365], [0.462, 7.014, 23.364], [5.714, 2.912, 23.787], [7.979, 5.944, 15.492], [5.801, 6.055, 15.793], [9.216, 8.164, 23.788], [9.213, 9.599, 22.26], [0.278, 0.778, 19.661], [9.23, 6.31, 18.331], [2.207, 8.162, 23.79], [7.462, 7.015, 23.368], [7.461, 0.51, 21.779], [3.961, 0.51, 21.777], [2.212, 4.348, 22.267], [5.712, 8.163, 23.796], [9.212, 5.721, 23.737], [9.323, 9.711, 20.112], [0.581, 8.642, 14.133], [0.614, 4.543, 17.898], [9.431, 8.354, 18.32], [4.222, 5.291, 19.382], [7.459, 0.095, 19.576], [8.127, 0.161, 17.587], [7.465, 3.236, 21.972], [3.962, 5.761, 21.782], [0.465, 5.753, 21.784], [5.777, 6.409, 13.212], [0.464, 3.227, 21.974], [3.961, 7.012, 23.368], [5.709, 0.472, 23.734], [2.211, 9.597, 22.258], [1.976, 5.816, 13.088], [0.462, 8.477, 21.965], [2.215, 5.72, 23.738], [5.714, 4.352, 22.262], [6.15, 1.699, 19.346], [4.011, 0.633, 19.531], [1.936, 1.764, 14.964], [5.712, 9.6, 22.264], [9.216, 4.35, 22.266], [5.558, 8.169, 18.282], [1.984, 1.933, 20.038], [2.36, 9.88, 20.085], [9.384, 5.094, 16.695], [5.613, 9.744, 20.1], [2.21, 2.909, 23.795], [0.54, 9.814, 18.214], [3.962, 3.235, 21.978], [4.137, 9.627, 18.125], [2.194, 8.675, 16.56], [2.055, 3.107, 18.436], [3.112, 1.414, 17.841], [9.211, 0.469, 23.732], [3.963, 8.483, 21.979], [0.461, 0.503, 21.78], [5.628, 6.133, 17.815], [8.188, 3.647, 17.595], [7.461, 5.762, 21.784], [3.938, 6.279, 15.294], [0.25, 5.541, 19.626], [9.212, 2.911, 23.792], [5.71, 5.721, 23.736], [6.077, 8.233, 16.285], [7.462, 1.766, 23.361], [2.317, 8.541, 18.566], [7.461, 8.484, 21.977], [2.211, 0.467, 23.73], [3.961, 1.762, 23.363], [7.543, 3.299, 19.494], [0.46, 1.829, 17.783], [0.411, 6.002, 15.346], [1.23, 4.137, 14.449], [1.625, 0.366, 16.544], [6.098, 0.558, 11.95], [4.863, 4.524, 12.893], [8.601, 9.35, 14.038], [7.436, 8.526, 18.829], [9.073, 1.88, 16.527], [10.209, 0.404, 15.362], [3.793, 7.256, 19.134], [5.855, 4.372, 20.097], [8.884, 1.714, 19.678], [3.688, 4.119, 17.956], [9.18, 8.257, 16.382], [7.556, 9.663, 15.841], [0.75, 7.44, 19.199], [2.12, 7.295, 14.977], [9.186, 4.374, 20.18], [7.207, 1.522, 15.32], [4.234, 1.834, 10.445], [9.27, 7.268, 14.346]]}, "structure_after_r2SCAN": {"cell_angstrom": [10.5, 10.5, 29.0], "elements": "O O O O O O Si O O O O Si O Si O O O O O O Si Si O O O Si O O Si Si O O Si O O O Si Si O O O Si O Si O Si O O O O O Si Si Si O O Si Si O Si O Si O Si O O O Si O O O Si O Hf Hf O O Hf O Hf Hf O O Hf O O Hf O O O O O Hf Hf Hf O O O O O O Hf O Hf O O O Hf O Hf O Hf Hf Hf O O Hf O O O O O O Hf O O O O O O O O Hf O O O Hf Hf O O Hf Hf O O In Tm Tm Tm O O Tm O O O O O O In O Tm O O O Tm", "tags": "01110010100100101010101110010100001011001011010001100111001001001101110112221122112222222111111122212222122211122111112121111222112112212122211111111111111111111111", "positions_angstrom": [[5.513, 0.102, 5.517], [9.806, 0.743, 9.894], [10.34, 6.573, 12.038], [6.095, 7.126, 10.542], [1.048, 9.253, 6.281], [4.401, 6.578, 8.405], [4.334, 3.378, 9.641], [0.268, 1.223, 5.476], [10.078, 3.354, 15.133], [9.171, 1.807, 7.462], [7.974, 6.078, 5.348], [10.333, 9.826, 13.834], [6.774, 4.021, 6.326], [9.333, 6.546, 8.09], [8.167, 0.686, 11.971], [2.059, 8.61, 8.594], [9.428, 8.939, 10.85], [5.366, 3.629, 8.408], [9.284, 6.583, 9.695], [2.837, 3.448, 8.968], [5.132, 7.697, 9.355], [8.251, 4.642, 6.126], [4.561, 4.415, 10.826], [8.046, 7.155, 12.149], [3.219, 3.435, 13.6], [6.03, 10.327, 8.531], [4.247, 4.987, 6.363], [6.416, 0.169, 9.993], [10.263, 1.562, 8.615], [2.527, 8.834, 10.101], [8.074, 7.434, 7.535], [4.642, 2.486, 6.109], [9.298, 1.867, 5.842], [9.106, 3.44, 5.404], [6.051, 3.933, 15.031], [2.879, 0.58, 6.016], [6.184, 2.385, 14.536], [1.389, 6.227, 11.56], [4.71, 0.629, 7.99], [7.489, 8.835, 5.421], [10.617, 0.106, 12.438], [4.408, 0.924, 6.4], [1.83, 7.676, 11.002], [2.909, 1.265, 11.152], [7.22, 0.104, 7.478], [3.429, 1.873, 14.039], [5.75, 8.758, 8.294], [9.016, 5.047, 7.516], [2.831, 7.26, 6.46], [1.796, 2.458, 11.151], [2.325, 10.373, 10.574], [1.318, 0.357, 6.396], [1.547, 7.996, 7.187], [1.526, 3.53, 9.914], [5.996, 2.605, 12.914], [1.315, 5.039, 10.471], [7.268, 7.373, 6.102], [4.265, 6.544, 6.783], [6.054, 8.995, 12.569], [5.257, 3.793, 6.795], [1.049, 0.831, 7.933], [6.416, 7.514, 12.126], [5.643, 7.14, 6.141], [7.098, 10.354, 5.866], [3.453, 0.941, 12.676], [4.089, 8.555, 10.25], [0.276, 7.023, 7.47], [9.428, 0.04, 11.29], [4.778, 1.541, 14.864], [0.223, 3.046, 9.129], [8.124, 0.929, 5.204], [9.242, 7.378, 11.08], [2.401, 4.392, 19.715], [0.681, 1.447, 23.055], [0.682, 6.702, 23.053], [5.934, 2.6, 23.477], [8.137, 5.786, 15.285], [5.986, 5.926, 15.553], [9.436, 7.851, 23.478], [9.433, 9.286, 21.949], [0.502, 0.517, 19.381], [9.416, 6.066, 18.1], [2.427, 7.849, 23.479], [7.681, 6.703, 23.058], [7.681, 0.197, 21.469], [4.181, 0.197, 21.467], [2.432, 4.036, 21.956], [5.932, 7.851, 23.486], [9.432, 5.409, 23.427], [9.536, 9.438, 19.807], [0.798, 8.514, 13.946], [0.797, 4.279, 17.591], [9.659, 8.087, 18.074], [4.434, 5.033, 19.071], [7.657, -0.171, 19.28], [8.199, 0.015, 17.289], [7.685, 2.924, 21.662], [4.182, 5.448, 21.471], [0.685, 5.44, 21.474], [5.942, 6.401, 13.214], [0.683, 2.914, 21.664], [4.181, 6.699, 23.058], [5.929, 0.159, 23.423], [2.431, 9.284, 21.948], [2.17, 5.747, 12.877], [0.682, 8.164, 21.655], [2.434, 5.407, 23.428], [5.933, 4.04, 21.952], [6.292, 1.409, 19.117], [4.236, 0.401, 19.242], [2.109, 1.725, 14.923], [5.931, 9.288, 21.954], [9.436, 4.038, 21.956], [5.753, 7.946, 18.069], [2.225, 1.677, 19.742], [2.546, 9.619, 19.808], [9.498, 4.867, 16.467], [5.828, 9.426, 19.808], [2.43, 2.596, 23.485], [0.754, 9.553, 17.943], [4.182, 2.922, 21.667], [4.336, 9.379, 17.868], [2.437, 8.436, 16.321], [2.264, 2.852, 18.125], [3.329, 1.156, 17.562], [9.431, 0.157, 23.422], [4.183, 8.171, 21.669], [0.681, 0.19, 21.47], [5.817, 5.928, 17.578], [8.336, 3.42, 17.348], [7.681, 5.45, 21.474], [4.092, 5.952, 14.996], [0.471, 5.258, 19.33], [9.432, 2.599, 23.482], [5.93, 5.409, 23.426], [6.217, 8.046, 16.052], [7.682, 1.453, 23.051], [2.534, 8.275, 18.321], [7.681, 8.171, 21.667], [2.43, 0.154, 23.42], [4.181, 1.449, 23.052], [7.739, 3.023, 19.236], [0.648, 1.574, 17.54], [0.566, 5.825, 15.146], [1.347, 3.946, 14.328], [1.828, 0.093, 16.301], [6.138, 0.552, 11.939], [4.875, 4.572, 12.857], [8.805, 9.182, 13.84], [7.664, 8.293, 18.524], [9.247, 1.681, 16.277], [10.431, 0.238, 15.157], [3.984, 6.999, 18.898], [6.049, 4.085, 19.793], [9.072, 1.437, 19.393], [3.882, 3.891, 17.632], [9.337, 8.102, 16.158], [7.67, 9.481, 15.58], [0.982, 7.146, 18.903], [2.318, 7.086, 14.728], [9.4, 4.082, 19.874], [7.376, 1.401, 15.031], [4.252, 1.862, 10.415], [9.442, 7.097, 14.176]]}, "notes_on_the_results": {"known_limit": "Where our DFT code holds a lanthanide's 4f shell in the core, it uses pslibrary's PAW files with an added f projector. That projector was set by agreement with VASP, so a repeat in VASP isn't wholly independent. "}, "run_times": ["melt and quench of 2 cells with the learned potential PET-MAD, 64 runs (164 atoms): 2,062 to 6,628 s each on 4 vCPUs (AMD EPYC, Intel Xeon).", "r²SCAN relaxation in our DFT code, 128 runs (164 atoms): 166 to 1,168 s each on 16 vCPUs (AMD EPYC, Intel Xeon).", "HSE06 single point in our DFT code, 4 runs (164 atoms): 522 to 1,091 s each on 16 vCPUs (AMD EPYC, Intel Xeon)."]}